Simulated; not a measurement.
{"material": "amorphous SiO₂/largely crystalline HfO₂ with an oxide layer of Pr", "family": "dipole layers between amorphous silica and largely crystalline hafnia", "design": {"dopant": "Pr", "codopant": null, "share": 50}, "added_cations_1e14_per_cm2": {"Pr": 7.26}, "method": "Learned potentials made this structure. NEP89 quenched the two films, and PET-MAD relaxed them, and then, with every mass set to 25 u, melted the middle of the stack at 5000 K, held it at 3200 K for 4.5 ps, cooled it to 1400 K in 9 ps and then to 100 K, and relaxed it. r²SCAN in our DFT code at 500 eV (PAW, Γ point, dipole correction) then relaxed it for up to 12 steps, towards 0.12 eV/Å. Atoms tagged 0 stayed where the potentials put them, and those tagged 2 moved as one body. The undoped stacks' and crystalline oxides' values were calculated beforehand in our DFT code, with the same PAW files. A threshold shift is the vacuum step of a blank, which is the same stack with a layer of HfO₂, less this stack's. The learned potential is poor for open 4f shells, so it melted La in place of Pr, and only the DFT relaxation tells the two apart. There Pr is trivalent, with its 4f electrons held in the core, so their levels are left out of the gap.", "check_against_measurements": "This method missed its check: for six elements, differences between mean shifts were 0.32 V off, where 0.25 was allowed and predicting no change gives 0.44. That supports a large change's direction, and not its size. The other quantities are unchecked. No measured shift was compared for Pr.", "limits": "There is no silicon channel, gate metal or fixed charge, and the layer was put at the interface by hand. The potentials have no explicit long-range electrostatics. PET-MAD's energies favour large dipoles more than r²SCAN's do, so it probably exaggerates differences between layers. The slab's free faces can set its gap. The melt's height is fixed by an assumed volume for each oxide, which the added thickness mostly repeats.", "note": "This is one small glass. Its step scatters from glass to glass by 0.6 to 1.2 V, depending on the layer, so only the mean of many is a prediction. A state's shares are as our DFT code divides it among the atoms, and another division would give other shares.", "caution": "Some of these results are doubtful; see the notes after them.", "zero_of_the_shifts": "The blank only adds HfO₂ to HfO₂, which should shift nothing, yet its vacuum step lies 0.26 ± 0.05 V from that of the stack with no layer, for an unknown cause. So the zero of these shifts is unsure by about that much, and those from the blank were mostly more negative than the measured ones.", "threshold_shift_of_all_cells_V": {"mean": -0.682, "standard_error": 0.071, "cells": 128, "mean_from_the_stack_with_no_layer": -0.417}, "r2SCAN": {"vacuum_step_hafnia_less_silica_eV": -0.231, "slab_gap_eV": 4.078, "highest_filled_state_shares": {"Si": 0.0, "O": 0.95, "Hf": 0.04, "Pr": 0.0}, "lowest_empty_state_shares": {"Si": 0.1, "O": 0.63, "Hf": 0.07, "Pr": 0.19}, "threshold_shift_V": -2.074, "largest_force_left_eV_per_angstrom": 0.116, "dopants": {"Pr": {"effective_coordination_number": 5.54, "oxygen_bond_angstrom": 2.418, "share_of_its_oxygens_on_Si": 0.52, "share_of_its_oxygens_on_Hf": 0.48}}, "Si_O_Si_bridges": 41, "oxygens_on_one_Si": 14, "O_O_bonds": 0}, "structure_from_the_learned_potentials": {"cell_angstrom": [10.5, 10.5, 30.0], "elements": "Si O Si Si Si O O Si O O Si O O O O O Si O Si O O O O Si O Si Si O O O O Si O O O Si Si Si O O O Si Si Si Si O Si O O O O O O Si O O Si O O O O O O O O O Si O O Si O O Hf Hf O O O O Hf O Hf O O O O O O O Hf O O O O Hf Hf O O O Hf Hf O O Hf Hf O O O Hf O O O O O O O Hf Hf O Hf O O O O O O O O Hf O Hf O Hf Hf O O Hf O Hf O Hf O Hf Hf O Pr Pr O O O Pr Pr O Pr O Pr O Pr O O O O Pr O O", "tags": "00010100000110000111010101100011010000111011011010101100001101001110101121222121112211121121222212212221221122112221221111221112121121122122111111111111111111111111", "positions_angstrom": [[4.517, 4.554, 6.455], [3.075, 4.313, 7.148], [4.161, 9.939, 6.472], [7.64, 5.405, 13.483], [8.043, 7.101, 6.538], [4.202, 0.896, 10.527], [4.951, 3.144, 5.799], [3.866, 0.668, 8.953], [1.1, 3.578, 8.815], [8.564, 9.489, 8.904], [5.426, 1.963, 6.816], [8.498, 0.102, 12.757], [9.953, 8.826, 13.889], [9.339, 2.092, 8.543], [1.422, 2.11, 6.708], [8.844, 5.83, 5.941], [1.598, 0.598, 7.289], [2.746, 7.814, 12.362], [7.096, 10.246, 11.932], [10.077, 9.256, 11.166], [9.036, 8.365, 6.6], [5.4, 3.484, 10.899], [6.899, 2.22, 7.381], [2.476, 6.239, 12.251], [2.257, 0.732, 8.767], [5.31, 5.1, 11.222], [8.876, 8.59, 10.284], [7.51, 6.721, 8.035], [4.508, 1.939, 8.169], [8.569, 0.456, 6.646], [0.22, 10.324, 15.985], [9.911, 5.741, 11.209], [5.689, 4.797, 7.562], [4.697, 1.844, 12.874], [2.621, 10.382, 6.253], [6.006, 6.187, 8.334], [9.541, 4.578, 6.657], [8.461, 1.982, 7.162], [3.766, 5.5, 11.52], [5.807, 5.947, 9.918], [9.271, 6.974, 10.302], [9.264, 9.726, 7.436], [5.274, 1.933, 11.395], [0.247, 8.846, 15.329], [1.624, 3.633, 7.262], [3.459, 10.359, 14.913], [10.026, 9.939, 12.663], [5.227, 0.574, 6.001], [9.989, 7.883, 16.356], [0.638, 4.596, 6.398], [2.284, 5.296, 13.611], [5.017, 7.252, 7.613], [9.068, 5.692, 12.633], [3.267, 8.879, 15.548], [9.304, 4.631, 8.29], [4.519, 5.859, 5.464], [5.155, 7.275, 5.987], [0.322, 10.137, 7.481], [9.735, 5.17, 16.082], [7.484, 8.907, 11.059], [6.736, 7.377, 5.603], [0.995, 5.966, 11.511], [4.384, 8.617, 5.566], [4.37, 9.854, 8.112], [9.787, 4.15, 10.657], [4.44, 4.508, 15.224], [2.865, 4.363, 14.871], [8.979, 3.137, 6.14], [1.786, 8.347, 15.096], [10.008, 3.449, 9.175], [6.697, 1.144, 11.166], [1.782, 7.83, 18.961], [3.594, 2.819, 23.016], [1.867, 6.404, 20.399], [8.837, 1.408, 22.53], [3.596, 1.447, 24.49], [1.847, 3.937, 22.713], [3.505, 2.53, 20.944], [0.095, 2.823, 23.011], [8.797, 2.499, 18.833], [5.406, 1.056, 20.413], [2.304, 2.857, 14.671], [5.343, 1.409, 22.53], [3.592, 6.707, 24.461], [0.128, 2.48, 20.86], [8.981, 7.658, 18.824], [7.162, 10.478, 20.545], [1.849, 9.194, 22.702], [5.357, 6.334, 20.418], [7.09, 2.515, 20.796], [7.095, 4.268, 24.534], [3.663, 5.232, 20.818], [3.591, 4.265, 24.536], [0.098, 8.077, 22.982], [5.343, 5.415, 24.1], [8.843, 3.934, 22.719], [1.682, 10.392, 18.73], [3.6, 9.503, 24.52], [8.847, 0.153, 24.108], [8.535, 6.634, 16.811], [5.342, 3.935, 22.724], [0.097, 4.268, 24.529], [7.097, 8.074, 22.986], [3.654, 3.757, 19.391], [0.094, 6.707, 24.454], [5.34, 6.662, 22.508], [5.241, 2.459, 18.967], [8.814, 6.308, 20.347], [5.352, 9.192, 22.705], [1.847, 6.667, 22.504], [0.858, 0.306, 12.842], [0.081, 5.348, 20.192], [7.092, 1.449, 24.491], [0.099, 9.505, 24.52], [0.096, 1.448, 24.481], [8.861, 1.224, 20.422], [3.599, 8.075, 22.983], [7.092, 6.708, 24.462], [7.02, 3.665, 18.895], [3.57, 7.813, 20.852], [0.045, 10.476, 20.648], [5.131, 7.614, 18.858], [8.839, 6.664, 22.504], [7.101, 9.504, 24.525], [7.07, 5.193, 20.497], [7.023, 3.057, 16.934], [0.062, 7.805, 20.877], [1.846, 5.415, 24.092], [2.363, 5.238, 18.713], [7.092, 2.821, 23.017], [3.54, 0.076, 20.562], [7.027, 8.957, 19.038], [8.844, 5.415, 24.094], [4.41, 7.822, 15.124], [7.07, 7.766, 20.725], [5.35, 0.153, 24.109], [1.85, 1.411, 22.528], [0.089, 9.045, 19.248], [8.847, 9.192, 22.703], [1.85, 0.153, 24.106], [5.369, 10.145, 18.829], [1.747, 1.256, 20.378], [3.541, 9.096, 19.188], [6.926, 0.551, 15.411], [1.991, 1.229, 16.51], [8.626, 1.163, 16.798], [5.842, 9.755, 12.808], [8.396, 5.264, 18.37], [0.032, 2.511, 16.333], [6.55, 8.842, 14.838], [5.98, 2.642, 14.894], [7.127, 8.169, 17.051], [10.405, 3.905, 14.473], [6.336, 5.472, 12.464], [3.944, 6.253, 17.022], [3.356, 8.952, 17.138], [0.238, 4.17, 18.096], [5.212, 4.976, 18.648], [7.845, 3.882, 14.015], [2.118, 2.524, 18.678], [7.554, 6.467, 14.743], [3.114, 10.122, 12.597], [8.835, 10.212, 18.685], [2.072, 4.97, 16.153]]}, "structure_after_r2SCAN": {"cell_angstrom": [10.5, 10.5, 30.0], "elements": "Si O Si Si Si O O Si O O Si O O O O O Si O Si O O O O Si O Si Si O O O O Si O O O Si Si Si O O O Si Si Si Si O Si O O O O O O Si O O Si O O O O O O O O O Si O O Si O O Hf Hf O O O O Hf O Hf O O O O O O O Hf O O O O Hf Hf O O O Hf Hf O O Hf Hf O O O Hf O O O O O O O Hf Hf O Hf O O O O O O O O Hf O Hf O Hf Hf O O Hf O Hf O Hf O Hf Hf O Pr Pr O O O Pr Pr O Pr O Pr O Pr O O O O Pr O O", "tags": "00010100000110000111010101100011010000111011011010101100001101001110101121222121112211121121222212212221221122112221221111221112121121122122111111111111111111111111", "positions_angstrom": [[4.517, 4.554, 6.455], [3.075, 4.313, 7.148], [4.161, 9.939, 6.472], [7.525, 5.342, 13.397], [8.043, 7.101, 6.538], [4.12, 0.853, 10.527], [4.951, 3.144, 5.799], [3.866, 0.668, 8.953], [1.1, 3.578, 8.815], [8.564, 9.489, 8.904], [5.426, 1.963, 6.816], [8.351, 0.014, 12.69], [9.626, 8.62, 13.837], [9.339, 2.092, 8.543], [1.422, 2.11, 6.708], [8.844, 5.83, 5.941], [1.598, 0.598, 7.289], [2.63, 7.77, 12.326], [6.945, 10.16, 11.89], [9.95, 9.123, 11.172], [9.036, 8.365, 6.6], [5.271, 3.433, 10.882], [6.899, 2.22, 7.381], [2.373, 6.198, 12.152], [2.257, 0.732, 8.767], [5.205, 5.06, 11.164], [8.759, 8.523, 10.256], [7.51, 6.721, 8.035], [4.508, 1.939, 8.169], [8.569, 0.456, 6.646], [-0.103, 10.174, 15.826], [9.817, 5.715, 11.168], [5.689, 4.797, 7.562], [4.532, 1.77, 12.849], [2.621, 10.382, 6.253], [6.006, 6.187, 8.334], [9.541, 4.578, 6.657], [8.461, 1.982, 7.162], [3.67, 5.514, 11.375], [5.786, 5.907, 9.896], [9.121, 6.9, 10.25], [9.264, 9.726, 7.436], [5.161, 1.886, 11.399], [-0.095, 8.656, 15.282], [1.624, 3.633, 7.262], [3.137, 10.063, 14.861], [9.842, 9.779, 12.671], [5.227, 0.574, 6.001], [9.648, 7.845, 16.447], [0.638, 4.596, 6.398], [2.173, 5.124, 13.404], [5.017, 7.252, 7.613], [8.977, 5.641, 12.591], [2.898, 8.548, 15.412], [9.304, 4.631, 8.29], [4.519, 5.859, 5.464], [5.155, 7.275, 5.987], [0.322, 10.137, 7.481], [9.537, 5.121, 16.106], [7.336, 8.861, 10.954], [6.736, 7.377, 5.603], [0.897, 5.993, 11.389], [4.384, 8.617, 5.566], [4.37, 9.854, 8.112], [9.737, 4.107, 10.651], [4.223, 4.226, 15.095], [2.678, 4.116, 14.64], [8.979, 3.137, 6.14], [1.395, 8.063, 15.006], [10.008, 3.449, 9.175], [6.581, 1.106, 11.172], [1.338, 7.498, 18.789], [3.137, 2.44, 22.832], [1.414, 6.066, 20.219], [8.38, 1.03, 22.347], [3.139, 1.068, 24.307], [1.39, 3.558, 22.53], [3.052, 2.187, 20.739], [-0.362, 2.444, 22.828], [8.416, 2.205, 18.689], [4.949, 0.732, 20.232], [2.044, 2.642, 14.409], [4.886, 1.03, 22.346], [3.135, 6.328, 24.278], [-0.302, 2.124, 20.674], [8.51, 7.372, 18.702], [6.707, 10.141, 20.376], [1.392, 8.815, 22.518], [4.917, 5.989, 20.251], [6.655, 2.162, 20.61], [6.638, 3.889, 24.351], [3.213, 4.88, 20.632], [3.134, 3.886, 24.352], [-0.359, 7.698, 22.798], [4.886, 5.036, 23.916], [8.386, 3.555, 22.536], [1.292, 10.06, 18.516], [3.143, 9.124, 24.336], [8.39, -0.226, 23.924], [8.218, 6.46, 16.76], [4.885, 3.556, 22.54], [-0.36, 3.888, 24.345], [6.64, 7.695, 22.803], [3.21, 3.436, 19.2], [-0.363, 6.328, 24.27], [4.883, 6.283, 22.324], [4.815, 2.149, 18.789], [8.361, 5.982, 20.2], [4.895, 8.813, 22.521], [1.39, 6.288, 22.32], [0.69, 0.103, 12.891], [-0.368, 5.013, 20.061], [6.635, 1.07, 24.308], [-0.358, 9.126, 24.336], [-0.361, 1.069, 24.298], [8.433, 0.871, 20.24], [3.142, 7.696, 22.8], [6.635, 6.328, 24.279], [6.605, 3.351, 18.764], [3.116, 7.455, 20.669], [-0.374, 10.127, 20.429], [4.716, 7.297, 18.714], [8.382, 6.285, 22.321], [6.644, 9.125, 24.342], [6.625, 4.844, 20.356], [6.725, 2.802, 16.812], [-0.386, 7.47, 20.68], [1.389, 5.036, 23.909], [1.912, 4.922, 18.512], [6.635, 2.442, 22.833], [3.087, -0.266, 20.412], [6.564, 8.649, 18.902], [8.387, 5.036, 23.911], [4.054, 7.517, 14.947], [6.618, 7.418, 20.569], [4.892, -0.226, 23.925], [1.393, 1.032, 22.345], [-0.339, 8.711, 19.02], [8.39, 8.813, 22.519], [1.393, -0.226, 23.922], [4.903, 9.834, 18.668], [1.316, 0.907, 20.18], [3.088, 8.764, 19.036], [6.618, 0.323, 15.281], [1.624, 1.082, 16.274], [8.335, 0.893, 16.662], [5.652, 9.642, 12.686], [7.958, 4.99, 18.235], [-0.344, 2.336, 16.106], [6.131, 8.619, 14.76], [5.89, 2.52, 14.746], [6.712, 7.912, 16.911], [10.269, 3.9, 14.433], [6.215, 5.419, 12.407], [3.557, 5.974, 16.904], [3.005, 8.487, 17.0], [-0.236, 3.834, 18.016], [4.783, 4.659, 18.472], [7.731, 3.82, 13.917], [1.682, 2.205, 18.451], [7.374, 6.399, 14.639], [2.955, 10.077, 12.548], [8.389, 9.93, 18.505], [1.782, 4.704, 15.866]]}, "notes_on_the_results": {"known_limit": "Where our DFT code holds a lanthanide's 4f shell in the core, it uses pslibrary's PAW files with an added f projector. That projector was set by agreement with VASP, so a repeat in VASP isn't wholly independent. "}, "run_times": ["melt and quench of 2 cells with the learned potential PET-MAD, 64 runs (164 atoms): 1,977 to 4,476 s each on 4 vCPUs (AMD EPYC, Intel Xeon).", "r²SCAN relaxation in our DFT code, 128 runs (164 atoms): 141 to 1,120 s each on 16 vCPUs (AMD EPYC, Intel Xeon).", "HSE06 single point in our DFT code, 4 runs (164 atoms): 504 to 854 s each on 16 vCPUs (AMD EPYC, Intel Xeon)."]}